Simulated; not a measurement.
{"formula": "Pd2Pt7", "space_group": "P-31m", "property": "magnetic ground state among collinear orders", "method": {"name": "r²SCAN", "program": "dft", "known_error": "On metals with no moment on V to Ni or in an f shell in our tests, it told rightly whether a magnet has a net moment or is an antiferromagnet in 4 of 7, gave moments to 7 of 18 that have no magnetic order, and made weak magnets' moments several times too large. Its competing phases and elements may have used any of our builds. Put on one zero, their energies agreed within 0.13 meV per atom in nine of ten, but about one magnetic run in fifty ended in another state."}, "notes": ["The moments are spins alone, and a site's is that within a sphere whose radius is about 0.4 of its atom's shortest bond.", "A label such as Pt1 counts that element's sites, in the structure's order.", "The values with spin–orbit coupling rest on a further run, with no atom moved and the spins started along c. All the others leave it out."], "caution": "Some of these results are doubtful; see the notes after them.", "values": {"magnetic_order": "ferromagnetic", "kind_of_order_is_decided_in_this_method": false, "net_moment_μB_per_formula_unit": 1.31, "magnetisation_T": 0.11, "site_moments_μB": {"Pd": 0.17, "Pt1": 0.19, "Pt2": 0.14}, "spin_polarisation_at_fermi_level_percent": -15, "with_spin_orbit": {"sizes_of_spin_moments_μB": {"Pd": 0.0, "Pt": 0.0}, "net_spin_moment_μB_per_formula_unit": 0.0}, "without_it_on_the_same_k_points": {"sizes_of_spin_moments_μB": {"Pd": 0.25, "Pt": 0.19}, "net_spin_moment_μB_per_formula_unit": 1.79}, "list_of_orders": [{"order": "parallel spins", "energy_meV_per_magnetic_atom": 0}, {"order": "no moments", "energy_meV_per_magnetic_atom": 1.9}]}, "structure": {"cell": {"a": 4.805, "c": 6.836}, "sites": [["Pd", "2c", "1/3", "2/3", 0], ["Pt", "1a", 0, 0, 0], ["Pt", "6k", 0.333, 0, 0.3315]], "relaxed_in": "r²SCAN", "starting_structure": "a calculated one from the Alexandria database"}, "ground_state": {"method": "r²SCAN", "program": "dft", "energy_above_hull_meV_per_atom": 9}, "notes_on_the_results": {"notes": ["By their coarse meshes of k-points, the list's energies can be several meV off.", "The polarisation is averaged over about 0.1 eV, and is negative since it favours the minority spin.", "The magnetic order is undecided, since the lowest states are too close to rank with confidence. One of them has no moments, and the values are for another. DFT often gives a metal weak moments that the real one lacks, so this one's may not be real.", "This is the lowest state found from 12 collinear starts. The list's distances and energies, per Pd or Pt atom, are from rougher runs with fewer k-points, on the structure relaxed from parallel spins. With the full k-points, and relaxed only where that promised a gain, the best other state lies 0.1 meV per Pd or Pt atom higher.", "Its states at the Fermi level have no value with spin–orbit coupling, since the ground state and the further runs with it and without it don't all have the same net moment, which may or may not be the coupling's doing.", "The moments vanish in a run with spin–orbit coupling, so the magnetic order that is given may exist only without it."]}}